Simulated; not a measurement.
{"formula": "Cu4OF5", "space_group": "P2/c", "property": "relaxed structure and formation energy", "method": {"name": "r²SCAN+U (U = 3 eV on Cu)", "program": "dft", "known_error": "On oxides, oxysalts and halides of mono- and divalent Cu in our tests, each left out of the fit of its elements' energies, it missed measured formation enthalpies by 0.02 eV per atom on average. Its competing phases and elements may have used any of our builds. Put on one zero, their energies agreed within 0.13 meV per atom in nine of ten, but about one magnetic run in fifty ended in another state."}, "notes": ["The hull is built from a list of measured and predicted phases of these elements, in the same method. Most of those were relaxed by a learned potential and then loosely by DFT, which in a few left the potential's cell as it was.", "The energies of the metals with a U, and of O₂, F₂ and Cl₂, each have a shift that is fitted to measured formation enthalpies.", "A label such as Cu1 counts that element's sites, in the structure's order.", "The formation energy is relative to Cu's fitted energy, O₂'s fitted energy and F₂'s fitted energy.", "Our list of phases has no other structure of this formula, so none was compared.", "Its gap is called direct or indirect in the zone of the magnetic cell, which is twice as large as the crystal's primitive cell and folds its bands.", "In our tests on five chlorides and bromides, the gap in r²SCAN with a U was up to 1.5 eV too narrow. We have tested no fluoride, whose gap may be several eV too narrow.", "r²SCAN+U can choose the wrong magnetic order, or give one to a crystal that really has none.", "With a U, an order of the d orbitals can distort a crystal far more than it really does."], "caution": "Some of these results are doubtful; see the notes after them.", "structure": {"cell": {"a": 6.716, "b": 5.046, "c": 8.846, "beta": 129.71}, "sites": [["Cu", "4g", 0.2308, 0.0497, 0.4553], ["Cu", "4g", 0.2343, 0.4896, 0.2382], ["O", "2e", 0, 0.3009, 0.25], ["F", "2f", 0.5, 0.6768, 0.25], ["F", "4g", 0.0025, 0.2334, 0.931], ["F", "4g", 0.4927, 0.2199, 0.4203]], "relaxed_in": "r²SCAN+U (U = 3 eV on Cu)", "before_relaxation": {"source": "a calculated one from the Alexandria database", "space_group": "Pmmn", "origin_choice": 2, "cell": {"a": 6.456, "b": 7.244, "c": 5.037}, "sites": [["Cu", "4e", 0.25, 0.0142, 0.0053], ["Cu", "4f", 0.0373, 0.25, 0.557], ["O", "2a", 0.25, 0.25, 0.813], ["F", "2b", 0.25, 0.75, 0.2096], ["F", "8g", 0.0048, 0.5674, 0.75]]}}, "values": {"formation_energy_eV_per_atom": -1.497, "energy_above_hull_meV_per_atom": 81, "band_gap_eV": 0.09, "gap_is_direct": true, "least_direct_gap_eV": 0.09, "density_g_per_cm3": 5.26, "volume_Å3_per_atom": 11.53, "magnetic_order": "antiferromagnetic", "kind_of_order_is_decided_in_this_method": false, "net_moment_μB_per_formula_unit": 0.0, "dimensions_of_bonding": 3, "is_polar": false, "nearest_neighbours_Å": {"Cu–O": 1.9, "Cu–F": 1.92}, "neighbours": {"Cu1": "1 O at 1.93 Å and 5 F (3 at 1.97 to 2.15 and 2 at 2.44 to 2.52 Å) [distorted CuOF₅ trigonal prism]", "Cu2": "1 O at 1.90 Å and 5 F (3 at 1.92 to 1.97 and 2 at 2.46 to 2.75 Å) [2 more F at 3.24 to 3.27 Å]", "O": "4 Cu (2 at 1.90 and 2 at 1.93 Å)", "F1": "4 Cu (2 at 1.96 and 2 at 2.44 Å, the nearest two 122° apart)", "F2": "4 Cu (2 at 1.92 to 2.00 and 2 at 2.46 to 2.52 Å, the nearest two 143° apart)", "F3": "4 Cu (2 at 1.97, 1 at 2.15 and 1 at 2.75 Å)"}, "shortest_distances_of_other_pairs_Å": {"Cu–Cu": 2.9}, "lowest_mixture_of_other_formulas": [{"formula": "CuF2", "space_group": "P2_1/c", "share_of_atoms": 0.6, "formation_energy_eV_per_atom": -1.878, "structure_is_from": "the Materials Project"}, {"formula": "Cu2OF2", "space_group": "C2/c", "share_of_atoms": 0.25, "formation_energy_eV_per_atom": -1.458, "structure_is_from": "our own calculations"}, {"formula": "Cu2O", "space_group": "Pn-3m", "share_of_atoms": 0.15, "formation_energy_eV_per_atom": -0.575, "structure_is_from": "the Materials Project"}], "energy_above_that_mixture_meV_per_atom": 81}, "notes_on_the_results": {"notes": ["DFT reaches this structure both by itself and after a learned potential has taken the relaxation's first steps. No distortion of lower symmetry was looked for, except any that an order of spins or orbitals brings, so the crystal may be unstable against one.", "The crystal's relaxation began in space group Pmmn with 20 atoms in the primitive cell, and didn't keep that symmetry.", "Through its 1 O and 5 F, each Cu shares edges with 6 Cu, and corners with 6 Cu (Cu–O/F–Cu 91 to 163°).", "The magnetic order is undecided, since the lowest states are too close to rank with confidence.", "Occupations of the d shells' natural orbitals, out of 1 for each spin, with U = 3 eV on Cu: Cu2, majority 1.00 × 3, 0.99 × 2 and minority 1.00 × 2, 0.99, 0.98, 0.36; Cu1, majority 1.00 × 4, 0.99 and minority 1.00 × 2, 0.99 × 2, 0.55.", "The electrons with a U may settle in several states, and this is the lowest that a search found in this cell. The orbitals with a U have less symmetry than the starting structure, and the atoms were free to follow."]}, "run_times": {"relaxation_and_ground_state": ["The learned potential PET-MAD, first guess at the structure, which DFT may not use (20 atoms): 12 s on 4 vCPUs (Intel Xeon).", "r²SCAN+U single point, 28 runs: from 16 s (20 atoms, 72 k-points, light settings) to 2.1 min (20 atoms, 90 k-points, spin-polarised, light settings) on 4 vCPUs, summing to 19 min.", "r²SCAN+U single point, 136 runs (spin-polarised): from 10 s to 80 s (both of those: 20 atoms, 90 k-points, light settings) on 16 vCPUs, summing to 62 min.", "r²SCAN+U search for the lowest filling of the orbitals, 4 runs (spin-polarised, light settings): from 46 s (40 atoms, 8 k-points) to 7.8 min (20 atoms, 3×3×3 k-mesh) on 4 vCPUs, summing to 16 min.", "r²SCAN+U relaxation, 16 runs (spin-polarised): from 20 s (20 atoms, 48 k-points, 6 steps) to 4.1 min (20 atoms, 160 k-points, 14 steps) on 16 vCPUs, summing to 22 min.", "r²SCAN+U single point with band energies, 2 runs (40 atoms, 80 k-points, spin-polarised): 70 s (bands at 23 k-points) and 3.8 min (bands at 158 k-points) on 16 vCPUs (AMD EPYC).", "Together these used 26 vCPU-hours."]}}